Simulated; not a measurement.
{"formula": "CsTmS2", "space_group": "R-3m", "property": "point defect", "of": {"defect": "P on S's site"}, "method": {"name": "HSE06 supercell at one k-point, with the atoms held where r²SCAN+rVV10 left them after a search in PBEsol, and corrected for its size", "program": "VASP 6.6.1, with our DFT code for the band gap and the permittivities, and pydefect 0.10.1 for the correction"}, "notes": ["Charges from +3 to −1 were calculated, in a supercell of 48 atoms whose images lie 11.5 Å apart. There, at one mean-value k-point, away from Γ, VASP relaxed 18 defect structures with PBEsol, and then, with r²SCAN+rVV10, the best at each charge that the defect held. A relaxation stops, often at its first step in the second functional, once it is predicted to gain under 4 meV more in the first or 8 meV in the second, and that gain is counted. One that runs out of steps may have up to 50 meV left. The size correction (after Kumagai and Oba) uses a static permittivity of 8.8 to 12.7 by axis.", "Only the nearest neighbours are listed, so longer bonds may be left out.", "The remaining notes are on the crystal's structure and ground state.", "Tm is calculated as trivalent, with its 4f electrons held in the core, so their moment and levels are left out. Its PAW file is pslibrary's, regenerated with an added f projector that was set by agreement with VASP.", "Tm's empty 4f level may really lie below the conduction band, and narrow the gap.", "The gap in r²SCAN+rVV10 is usually too narrow, unless a real 4f level lies inside it."], "caution": "Some of these results are doubtful; see the notes after them.", "values": {"host_band_gap_eV": 3.0, "stable_charges": [3, 1, 0, -1], "further_charges_may_be_stable": true, "transition_levels": [{"charges": "+3/+1", "above_valence_band_eV": 0.62, "below_conduction_band_eV": 2.39}, {"charges": "+1/0", "above_valence_band_eV": 1.1, "below_conduction_band_eV": 1.91}, {"charges": "0/-1", "above_valence_band_eV": 1.31, "below_conduction_band_eV": 1.69}]}, "structure": {"cell": {"a": 3.995, "c": 23.999}, "sites": [["Cs", "3a", 0, 0, 0], ["Tm", "3b", 0, 0, 0.5], ["S", "6c", 0, 0, 0.2269]], "relaxed_in": "r²SCAN+rVV10", "starting_structure": "a calculated one from the Materials Project"}, "ground_state": {"method": "r²SCAN+rVV10", "program": "our DFT code", "energy_above_hull_meV_per_atom": 0, "magnetic_order_without_4f_moments": "none"}, "notes_on_the_results": {"notes": ["VASP then ran HSE06 on five of the defect's structures and on the perfect cell, with the atoms held. Those are the states that were stable in r²SCAN or might become so, and the hybrid hasn't tested any other charge. The valence-band top is the perfect cell's highest level, moved by r²SCAN's step from its k-point to the true top, and the gap of 3.0 eV is HSE06's by our DFT code. The 4f electrons of Tm are held in the core, so any band edge, level or trapping that they would bring is left out.", "As the Fermi level rises through the gap, the defect's charge goes from +3 to +1, then 0, then −1. (+3/+1) lies 0.62 eV above the valence-band top and 2.39 eV below the conduction-band bottom. It takes more than one electron at once, but there the charge +2 lies 0.03 eV higher, so near that a negative U isn't shown. (+1/0) lies 1.10 eV above the valence-band top and 1.91 eV below the conduction-band bottom. (0/−1) lies 1.31 eV above the valence-band top and 1.69 eV below the conduction-band bottom.", "Counting from the valence-band top, the study from r²SCAN+rVV10's energies, in the same gap, has (+3/+2) at 0.44 eV; (+2/+1) at 0.61 eV; (+1/0) at 0.84 eV; (0/−1) at 1.33 eV.", "At a charge of −1, it has 3 Tm at 2.69 Å and 3 Cs at 3.40 Å, where S had 3 Tm at 2.72 Å and 3 Cs at 3.44 Å. At a charge of 0, with one unpaired electron and 61% of the atoms' spin on one P, it has 3 Tm at 2.76 Å and 3 Cs at 3.46 Å, where S had 3 Tm at 2.72 Å and 3 Cs at 3.44 Å. At a charge of +1, it has 1 S at 2.27 Å, 3 Tm at 2.69 to 2.91 Å and 1 Cs at 3.55 Å, where S had 3 Tm at 2.72 Å and 3 Cs at 3.44 Å (of which 2 Cs are now 3.87 Å away), and lies 0.6 Å off the site, and one S atom has moved 0.8 Å towards the defect's site. At a charge of +3, it has 2 S at 2.17 to 2.19 Å and 3 Tm at 2.55 to 2.91 Å, where S had 3 Tm at 2.72 Å and 3 Cs at 3.44 Å (of which 3 Cs are now 4.36 to 4.78 Å away), and lies 1.4 Å off the site, and one Tm atom has moved 0.8 Å away from the defect's site.", "The charge 0 is stable by only 0.10 eV, which is within this method's error, so it may not be stable at all. HSE06 often makes so wide a gap too narrow, by a few tenths of an eV or, in the widest, by over 2 eV, so levels may lie further from one edge or both than is given, and one just inside the true gap may be missed.", "Another form of this crystal is 2 meV per atom lower, so this one may be unstable to a distortion that this supercell can't hold."], "on_the_method": {"known_error": "Only two deep acceptors' levels were checked, which were 0.06 and 0.13 eV deeper than measured."}}, "run_times": {"this_property": ["Our DFT code, r²SCAN single point, 2 runs (4 atoms): 5 s (100 k-points) and 6 s (392 k-points) on 4 vCPUs (AMD EPYC).", "Our DFT code, r²SCAN single point with band energies, 3 runs (4 atoms): from 6 s (100 k-points, bands at 13 k-points) to 7 s (100 k-points, bands at 60 k-points) on 4 vCPUs (AMD EPYC), summing to 19 s.", "Our DFT code, HSE06 single point with band energies (4 atoms, 100 k-points, bands at 1 k-point): 16 s on 16 vCPUs (AMD EPYC).", "Our DFT code, r²SCAN DFPT Γ-point phonons, permittivity and Born charges with their ground state (4 atoms, 100 k-points, 240-point k-mesh for the field's response in a reduced basis, 1,600-point k-mesh for the sum of the electric susceptibility): 3.3 min on 4 vCPUs (AMD EPYC).", "pydefect, finite-size charge corrections, 24 runs: 2 to 3 s each on 4 vCPUs, summing to 49 s.", "Its runs, timed or not, include those on the perfect crystal, and the semilocal search for the defect's structures."]}}